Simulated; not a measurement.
{"material": "amorphous Si₅₈Al₄₂ oxynitride with 18% N", "nominal_atomic_percent": {"Al": 15.9, "N": 11.19, "O": 50.97, "Si": 21.95}, "how_its_cells_were_made": "The learned potential PET-MAD-S 1.6 cooled 6 melts of about 99 atoms (starting temperature 4000 to 4300 K) at 88 to 95 K/ps, with its pressure corrected to DFT's, to 45% of their starting temperature, and then to 300 K in a few ps. VASP, in r²SCAN+rVV10 without spin, then relaxed each glass's atoms and volume at 0 K. Springs kept the hot anions from pairing. So fast a quench leaves more disorder than a real glass has, and the composition may really crystallise or unmix.", "cells": 6, "density": {"method": "The volume that VASP's r²SCAN+rVV10 gave after the learned potential's quench.", "known_error": "It was 4% from the measured density (root mean square) in 45 oxide glasses and dense films.", "g_per_cm3": 2.73}, "thermal_conductivity": {"method": "Calculated by the harmonic theory of Allen and Feldman, in r²SCAN+rVV10 without spin, by our plane-wave PAW DFT code. That relaxed each cell's atoms again at its volume, to 0.003 eV/Å, and found its force constants by perturbation theory, at 500 eV and Γ. They were interpolated to 4×4×4 wavevectors, with the long-ranged forces of the Born charges. A mode's diffusivity sums its couplings to the others by the heat flux, and we gave that sum's delta function a Gaussian's standard deviation of 1.6 meV, which is four spacings of the lower half of the modes. The modes have Bose–Einstein statistics, and the structure is frozen at every temperature. Anharmonicity, the long free paths of sound waves, any electrons' heat and a film's interfaces are left out.", "known_error": "It usually reads low, and it failed its check on films. For about 55 bulk oxide glasses at room temperature, it gave a median 0.8 of the measured value, and 0.65 to 1.1 for eight in ten. About a quarter of those were measured as diffusivities, which we multiplied by our own heat capacities. For 19 oxide and nitride films the median was 0.8 too, but that range was 0.5 to 1.6, and it predicted the changes between one laboratory's films no better than assuming none. In–Zn and In–Ga–Zn oxides read 0.45 to 0.75, and no oxide of Hf or Zr could be checked. Other temperatures are nearly unchecked, and the cold values can be much lower still, as Si₃N₄'s was at 100 K.", "numerical_tests": "In tests on three to fourteen oxide cells each, other k-points, a higher cutoff or HSE06 moved the value at 300 K by under 2%. Twice the atoms moved Al₂O₃'s by 2%, and SiO₂'s by −1 ± 8%. VASP's force constants, with our own sum, agreed within 3% in two cells.", "at_300_k_w_per_m_k": 1.11, "its_standard_error_over_the_cells": 0.03, "by_cell_at_300_k_w_per_m_k": {"1": 1.05, "2": 1.12, "3": 1.18, "4": 1.15, "5": 1.0, "6": 1.15}, "thermal_diffusivity_at_300_k_mm2_per_s": 0.542, "by_temperature_w_per_m_k": {"100 K": 0.469, "150 K": 0.708, "200 K": 0.883, "250 K": 1.01, "300 K": 1.11, "400 K": 1.24, "500 K": 1.31, "600 K": 1.36}}, "minimum_thermal_conductivity": {"method": "Cahill and Pohl's formula, for comparison, with the speeds of sound from Voigt's averages of VASP's r²SCAN+rVV10 elastic constants. For those a learned potential proposed how the ions follow a strain.", "known_error": "For about 75 oxides and nitrides, the value at 300 K was a median 1.0 times the measured one, and 0.7 to 1.6 for eight in ten. Such cells' Young's moduli average about a fifth under the measured ones, so the speeds are probably a tenth low.", "longitudinal_and_transverse_speeds_km_per_s": [7.4, 4.35], "at_300_k_w_per_m_k": 1.3, "at_high_temperature_w_per_m_k": 1.7}, "thermodynamics": {"method": "Our harmonic sums over the same r²SCAN+rVV10 modes of our DFT code, at constant volume.", "known_error": "They weren't checked against measurements. They leave out anharmonicity, expansion, the glass transition and the configurational entropy.", "heat_capacity_j_per_g_k": {"100 K": 0.231, "150 K": 0.392, "200 K": 0.532, "250 K": 0.649, "300 K": 0.747, "400 K": 0.89, "500 K": 0.985, "600 K": 1.05}, "vibrational_entropy_at_300_k_j_per_k_and_mole_of_atoms": 12.9, "zero_point_energy_mev_per_atom": 101.0}, "vibrations": {"method": "Our sums over the same harmonic r²SCAN+rVV10 modes and Allen–Feldman diffusivities of our DFT code, with the cells pooled. A participation ratio is 1 where all atoms share a mode's energy equally.", "known_error": "They weren't checked against measurements. In four cells of various glasses, VASP's wavenumbers agreed within about 5 cm⁻¹ (root mean square). So small a cell describes the lowest band poorly, and overstates a localised mode's participation ratio.", "columns": ["per cent of the modes", "their mean diffusivity in mm²/s", "per cent of the conductivity at 300 K", "their mean participation ratio at Γ", "per cent of the infrared intensity at Γ, by the Born charges of every cell"], "by_wavenumber_per_cm": {"0 to 100": [3.0, 1.186, 10.9, 0.37, 0.1], "100 to 200": [10.8, 0.756, 23.9, 0.49, 0.8], "200 to 300": [13.6, 0.635, 23.3, 0.47, 2.4], "300 to 400": [13.6, 0.529, 17.5, 0.48, 5.7], "400 to 500": [11.5, 0.424, 10.4, 0.47, 9.3], "500 to 600": [8.5, 0.363, 5.4, 0.39, 7.0], "600 to 700": [7.9, 0.324, 3.7, 0.33, 9.2], "700 to 800": [7.8, 0.251, 2.3, 0.3, 10.4], "800 to 900": [6.3, 0.182, 1.0, 0.19, 14.9], "900 to 1000": [5.1, 0.161, 0.6, 0.12, 11.9], "1000 to 1100": [5.9, 0.18, 0.5, 0.13, 16.5], "1100 to 1200": [4.8, 0.244, 0.4, 0.13, 9.4], "1200 to 1300": [1.2, 0.174, 0.1, 0.05, 2.4]}}, "dielectric_response": {"method": "Perturbation theory in r²SCAN+rVV10 by our DFT code, on a shifted 2×2×2 mesh, with the ions' part from the harmonic modes at Γ. One soft mode can dominate that part in a cell, so these are medians over every cell.", "known_error": "These weren't themselves checked against measurements. In 356 oxide cells both constants were a median 2% above those of a method in VASP, whose static constant erred by about 25% against measured oxides. That one was 1.6 to 1.8 times too high for five of nine films with much La or Zr, and only 0.4 to 0.6 of the four highest measured constants, those of Nb₂O₅, SrTa₂O₆, LaLuO₃ and a bismuth borate.", "electronic_dielectric_constant": 2.73, "static_dielectric_constant": 6.33, "mean_born_charges_e": {"Al": 2.76, "N": -2.07, "O": -1.77, "Si": 3.18}}, "run_times": ["r²SCAN+rVV10 relaxation, perturbation theory with a field and Allen–Feldman sums in our DFT code, 6 runs (98 to 100 atoms): 327 to 411 s each on 16 vCPUs (AMD EPYC, Intel Xeon)."]}